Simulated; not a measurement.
{"title": "AsH₂C(CH₃)₃(g) → AsHC(CH₃)₃* + H*, at an adatom and the nearest rest atom (bare Ge and bare Ge) on Ge(111)-2×2 with adatoms", "sort": "dissociative adsorption", "process": "epitaxy on Ge from the vapour, or its doping, pretreatment or contamination", "equation": "AsH₂C(CH₃)₃(g) → AsHC(CH₃)₃* + H*", "surface": "Ge(111)-2×2 with adatoms: one adatom over a second-layer atom (the T4 site) and one rest atom in each 2×2 unit, as a model of the clean face's larger reconstruction. It is clean. The site is an adatom and the nearest rest atom (Ge and Ge), which are bare. In the equation, * marks a group on the surface.", "molecules": ["tert-butylarsine"], "series": [{"series": "dissociative adsorption, as the reaction changes (crystal: Ge; face: (111)-2×2 with adatoms; cover of the other sites: none; at an adatom and the nearest rest atom (bare Ge and bare Ge))", "what_changes": "the reaction", "here": "AsH₂C(CH₃)₃(g) → AsHC(CH₃)₃* + H*"}, {"series": "dissociative adsorption, as the crystal changes (reaction: AsH₂C(CH₃)₃(g) → AsHC(CH₃)₃* + H*; face: (111)-2×2 with adatoms; cover of the other sites: none; site: an adatom and the nearest rest atom)", "what_changes": "the crystal", "here": "Ge, at an adatom and the nearest rest atom (bare Ge and bare Ge)"}, {"series": "dissociative adsorption, as the face changes (reaction: AsH₂C(CH₃)₃(g) → AsHC(CH₃)₃* + H*; crystal: Ge; cover of the other sites: none)", "what_changes": "the face", "here": "(111)-2×2 with adatoms, at an adatom and the nearest rest atom (bare Ge and bare Ge)"}], "method": {"slab": "The slab has 8 atomic layers, and was built at the bulk's r²SCAN+rVV10 lattice constants. Its lowest two layers are held, as is the underside's ending of H. The top's reconstruction and cover were chosen, and weren't tested against others. For this record DFT relaxed all but the 36 held atoms of the slab's 111 (Ge₉₉H₁₂), in a periodic cell of 13.86 by 13.86 Å at 60° (1.66 nm²) that is 32.5 Å high.", "dft": "Plane-wave PAW DFT in our DFT code, with a cutoff of 510 eV (around which the plane waves fade out), a 2×2 mesh of k-points shifted from Γ by 0.5 and 0.5 of a step, Gaussian smearing of 0.02 eV and a dipole correction. Each gas is one molecule in a box, at the same cutoff. Structures were converged on r²SCAN+rVV10's own forces, to 0.03 eV/Å unless a doubt says otherwise, by our optimiser, in which a learned potential only chooses the next point. Each energy is then a single point with a search for lower electronic states, magnetic ones included. The values in HSE06-D3(BJ), rev-vdW-DF2 and RPBE are such single points on r²SCAN+rVV10's structures, and not those methods' own minima or saddles. RPBE has no dispersion term, so can put a state that dispersion binds, as it does a large adsorbed molecule, far too high.", "search": "Paths were searched with the potential PET-MAD (PET-MAD-S 1.6, learned from r²SCAN without spin), with D3(BJ) added. From 4 choices of reacting atoms it relaxed 111 poses with the bonds half made, tried to climb from 16 of them to saddles, and drove the bonds from 10 other starts, and found 24 paths, repeats included. The choices were of these sorts: AsHC(CH₃)₃ goes to the Ge adatom and H to the Ge rest atom; AsHC(CH₃)₃ goes to the Ge rest atom and H to the Ge adatom. 3 of the lowest paths were then tried in DFT. The record gives one that runs downhill from the gas if there is one, and otherwise the lowest, preferring those without side reactions. Each saddle has a negative curvature in DFT, and was followed down on both sides. A lower path, or another reaction altogether, may exist. Any barrier between the gas and the path's start wasn't searched for in DFT.", "zero_point_terms": "They are harmonic, from the vibrations of 13 atoms at and around the reacting bonds, with all the others held. Each is for r²SCAN+rVV10's own states, and needn't suit a method whose value is between others. None is given for a value whose free molecule isn't wholly among those atoms.", "warnings": "The optimiser's points go through the program's interface for dynamics, which can warn of a trajectory's energy whenever the search jumps to an unrelated structure. A real change of electronic state at a given structure shows against its single point, and is then listed as a doubt."}, "known_errors": ["This sort of step missed our check against measurements. Against 3 measured activation energies of hydrides' and HCl's sticking on Si(001) and Ge(001), with zero-point terms added and the lowest of our mechanisms for each, r²SCAN+rVV10 was off by 0.33 eV on average (98% of their mean size), and too low in each. On the same structures the error was 0.26 eV (77%) in HSE06-D3(BJ), 0.21 eV (62%) in rev-vdW-DF2, 0.19 eV (57%) in RPBE. An apparent activation energy of sticking is only a rough measure of the saddle's energy from the gas.", "In 94 random steps of this kind, a second search with two to four times the tries found a path more than 0.1 eV lower, or one with no barrier, in 6, where barriers averaged 1.0 eV. Six slower ones hadn't ended, and neither search can find a mechanism that wasn't among its routes.", "On our structures, mostly of non-metals, VASP's single points repeated 133 of r²SCAN+rVV10's barriers to 0.008 eV on average (1% of their mean size), and 159 reaction energies to 0.012 eV (1%). A finer k-mesh moved such values by under 0.01 eV on average (under 1%), and by 0.17 eV at most.", "Energies are electronic ones, extrapolated to no smearing, with no zero-point, thermal or entropy terms and no spin–orbit coupling. They hold for this slab and coverage, and the slab's size wasn't varied for this case."], "reacting_bonds": {"site_and_mechanism": "AsHC(CH₃)₃ goes to the Ge rest atom and H to the Ge adatom", "bonds_to_form": ["As112–Ge3", "H126–Ge110"], "bonds_to_break": ["As112–H126"]}, "outcome": "One saddle was found on the path.", "values": [{"quantity": "barrier", "definition": "The energy of the saddle less that of the path's start.", "eV": {"r²SCAN+rVV10": 0.13, "HSE06-D3(BJ)": 0.23, "rev-vdW-DF2": 0.13, "RPBE": 0.17}, "agreement": "The slab's 3 methods with dispersion span 0.10 eV, or 77% of r²SCAN+rVV10's value.", "zero_point_term_to_add_eV": {"r²SCAN+rVV10": -0.09}}, {"quantity": "saddle's energy from the gas", "definition": "The energy of the saddle less that of the reactants apart. It's negative where the saddle lies below the gas's level.", "eV": {"r²SCAN+rVV10": -0.41, "HSE06-D3(BJ)": -0.61, "rev-vdW-DF2": -0.21, "RPBE": 0.59}, "agreement": "The slab's 3 methods with dispersion agree on the sign, and span 0.40 eV, or 98% of r²SCAN+rVV10's value. RPBE, without dispersion, has the opposite sign to r²SCAN+rVV10."}, {"quantity": "reverse barrier", "definition": "The energy of the saddle less that of the path's end.", "eV": {"r²SCAN+rVV10": 0.84, "HSE06-D3(BJ)": 0.91, "rev-vdW-DF2": 0.7, "RPBE": 0.75}, "agreement": "The slab's 3 methods with dispersion span 0.21 eV, or 25% of r²SCAN+rVV10's value.", "zero_point_term_to_add_eV": {"r²SCAN+rVV10": -0.06}}, {"quantity": "largest rise", "definition": "Each method's own largest rise from one state to a later one, between the reactants and the products, among the states that it calculated. In r²SCAN+rVV10 it's from the path's start to the saddle.", "eV": {"r²SCAN+rVV10": 0.13, "HSE06-D3(BJ)": 0.23, "rev-vdW-DF2": 0.13, "RPBE": 0.59}, "agreement": "The slab's 3 methods with dispersion span 0.10 eV, or 77% of r²SCAN+rVV10's value.", "zero_point_term_to_add_eV": {"r²SCAN+rVV10": -0.09}}, {"quantity": "adsorption energy", "definition": "The energy of the path's start less that of the reactants apart. It's negative where the gas binds. In that state Ge3–As112 formed already, though none of the step's bonds has parted. Only places near the reacting sites were searched.", "eV": {"r²SCAN+rVV10": -0.54, "HSE06-D3(BJ)": -0.84, "rev-vdW-DF2": -0.34, "RPBE": 0.42}, "agreement": "The slab's 3 methods with dispersion agree on the sign, and span 0.50 eV, or 93% of r²SCAN+rVV10's value. RPBE, without dispersion, has the opposite sign to r²SCAN+rVV10."}, {"quantity": "reaction energy", "definition": "The energy of the path's end less that of the reactants apart. It's negative where the step releases energy. The product is the minimum in which this path ends, and may not be the lowest.", "eV": {"r²SCAN+rVV10": -1.25, "HSE06-D3(BJ)": -1.51, "rev-vdW-DF2": -0.9, "RPBE": -0.16}, "agreement": "The slab's 3 methods with dispersion agree on the sign, and span 0.61 eV, or 49% of r²SCAN+rVV10's value. RPBE, without dispersion, has the same sign as r²SCAN+rVV10."}, {"quantity": "reaction energy to the lowest product found", "definition": "The same equation's energy, to the lowest product of a separate search over sites and conformers, which a learned potential proposed and DFT relaxed. No path to that product was calculated. This case's series take this value. Its route or site, before it relaxed: AsHC(CH₃)₃ goes to the Ge adatom and H to the Ge rest atom. In it Ge3 is bonded to H126, Ge15, Ge14 and Ge17; Ge110 is bonded to As112, Ge6, Ge2, Ge4 and Ge16; As112 is bonded to H127, C113 and Ge110; H126 is bonded to Ge3.", "eV": {"r²SCAN+rVV10": -1.33, "HSE06-D3(BJ)": -1.51, "rev-vdW-DF2": -0.98, "RPBE": -0.49}, "agreement": "The slab's 3 methods with dispersion agree on the sign, and span 0.53 eV, or 40% of r²SCAN+rVV10's value. RPBE, without dispersion, has the same sign as r²SCAN+rVV10."}], "rate_constants": {"about": "log₁₀ of rates in s⁻¹ over one saddle at one site, by harmonic transition-state theory. Each takes its method's energies, and r²SCAN+rVV10's quantum vibrations of the atoms that the zero-point terms cover, with those under 50 cm⁻¹ raised to that. The spread is that of the methods with dispersion. It isn't the whole error, since tunnelling, other paths, anharmonic motion and the other atoms' entropy are left out. None is given where a barrier is too low for the theory, or from a molecule that the method binds by under 3kT. They haven't been checked against measurements, and aren't rates of growth or etching.", "tables": [{"of": "From the path's start over the saddle. The molecule can desorb instead, so this doesn't rank gases by how readily they react.", "rates": [{"celsius": 300, "log10_per_second": {"r²SCAN+rVV10": 11.9, "HSE06-D3(BJ)": 11.1, "rev-vdW-DF2": 11.9, "RPBE": null}, "spread_in_decades": 0.8}, {"celsius": 400, "log10_per_second": {"r²SCAN+rVV10": 12.0, "HSE06-D3(BJ)": 11.3, "rev-vdW-DF2": 12.0, "RPBE": null}, "spread_in_decades": 0.7}, {"celsius": 500, "log10_per_second": {"r²SCAN+rVV10": 12.0, "HSE06-D3(BJ)": 11.4, "rev-vdW-DF2": 12.0, "RPBE": null}, "spread_in_decades": 0.6}]}, {"of": "Backwards from the path's end over the saddle.", "rates": [{"celsius": 300, "log10_per_second": {"r²SCAN+rVV10": 5.8, "HSE06-D3(BJ)": 5.3, "rev-vdW-DF2": 7.1, "RPBE": 6.7}, "spread_in_decades": 1.8}, {"celsius": 400, "log10_per_second": {"r²SCAN+rVV10": 6.9, "HSE06-D3(BJ)": 6.4, "rev-vdW-DF2": 7.9, "RPBE": 7.6}, "spread_in_decades": 1.5}, {"celsius": 500, "log10_per_second": {"r²SCAN+rVV10": 7.6, "HSE06-D3(BJ)": 7.2, "rev-vdW-DF2": 8.6, "RPBE": 8.3}, "spread_in_decades": 1.4}]}]}, "notes": ["HSE06-D3(BJ)'s values are less sure, since the program warned of the saddle (dispersion reference change)."], "states": {"about": "All of these are r²SCAN+rVV10's, unless a key names another method. An atom's number is its place in the cell, and a bonded neighbour is any atom within about 1.3 times the sum of the covalent radii, which at a saddle can be a mere contact. Energies count from the surface before the step, with any arriving gas far away. An imaginary wavenumber is from DFT's curvature along a direction that the optimiser's model gave, so its size is a lower limit. Stiff vibrations are the harmonic ones above 1300 cm⁻¹, of the atoms around the reacting bonds alone. Bader's charges are left out where their basins were doubtful, and on a slab with covalent bonds between like atoms, where their signs can mislead. Löwdin's are on another scale, and are too positive by the electrons that their orbitals miss, as their mean shows. A slab's gap and edges are those of the whole thin slab at its k-points, surface states and underside included, so they aren't the material's own. Those points omit Γ, so they can overstate even the slab's gap, and serve only to compare states. Where a molecule has no bound empty level, its LUMO is a state of its box. The dipole is the whole cell's, and is positive where its positive end is on top.", "in_order": [{"state": "the surface before the step", "is": "a minimum", "bonded_neighbours_Å": {"Ge3": "Ge14 2.48, Ge17 2.48, Ge15 2.48", "Ge110": "Ge16 2.59, Ge2 2.62, Ge4 2.63, Ge6 2.63"}, "loewdin_charges_e": {"Ge3": -0.09, "Ge110": 0.11, "mean of all atoms": 0.03}, "gap_eV": {"r²SCAN+rVV10": 0.6, "HSE06-D3(BJ)": 0.87}, "band_edges_from_the_vacuum_eV": {"r²SCAN+rVV10": {"highest_filled": -4.81, "lowest_empty": -4.21}, "HSE06-D3(BJ)": {"highest_filled": -4.88, "lowest_empty": -4.0}}, "dipole_e_Å": -0.27}, {"state": "the arriving gas", "is": "a molecule of AsC₄H₁₁", "lengths_Å": {"As112–H126": 1.52}, "stiff_vibrations_per_cm": [2159, 2173], "bonded_neighbours_Å": {"As112": "H127 1.52, H126 1.52, C113 2.01", "H126": "As112 1.52"}, "loewdin_charges_e": {"As112": 0.2, "H126": 0.0, "mean of all atoms": 0.03}, "homo_lumo_gap_eV": {"r²SCAN+rVV10": 5.76, "HSE06-D3(BJ)": 5.99}}, {"state": "the path's start", "is": "a minimum", "energy_eV": -0.54, "lengths_Å": {"As112–Ge3": 2.49, "H126–Ge110": 2.81, "As112–H126": 1.51}, "stiff_vibrations_per_cm": [2138, 2216], "bonded_neighbours_Å": {"Ge3": "Ge17 2.44, Ge15 2.44, Ge14 2.45, As112 2.49", "Ge110": "Ge4 2.70, Ge6 2.71, Ge2 2.71, Ge16 3.05", "As112": "H127 1.51, H126 1.51, C113 1.99, Ge3 2.49", "H126": "As112 1.51"}, "loewdin_charges_e": {"Ge3": 0.06, "Ge110": -0.03, "As112": 0.53, "H126": 0.04, "mean of all atoms": 0.03}, "gap_eV": {"r²SCAN+rVV10": 0.27, "HSE06-D3(BJ)": 0.48}, "dipole_e_Å": 0.49}, {"state": "the saddle", "is": "a saddle", "energy_eV": -0.41, "lengths_Å": {"As112–Ge3": 2.52, "H126–Ge110": 1.92, "As112–H126": 1.72}, "angles_deg": {"H126–As112–Ge3": 127, "As112–H126–Ge110": 137}, "imaginary_wavenumber_per_cm": 190, "stiff_vibrations_per_cm": [2180], "bonded_neighbours_Å": {"Ge3": "Ge14 2.43, Ge17 2.43, Ge15 2.46, As112 2.52", "Ge110": "H126 1.92, Ge2 2.64, Ge6 2.65, Ge4 2.77, Ge16 2.96", "As112": "H127 1.51, H126 1.72, C113 2.00, Ge3 2.52", "H126": "As112 1.72, Ge110 1.92"}, "loewdin_charges_e": {"Ge3": 0.04, "Ge110": 0.03, "As112": 0.43, "H126": -0.01, "mean of all atoms": 0.03}, "gap_eV": {"r²SCAN+rVV10": 0.48, "HSE06-D3(BJ)": 0.73}, "dipole_e_Å": 0.32}, {"state": "the path's end", "is": "a minimum", "energy_eV": -1.25, "lengths_Å": {"As112–Ge3": 2.45, "H126–Ge110": 1.55, "As112–H126": 3.98}, "stiff_vibrations_per_cm": [1956, 2121], "bonded_neighbours_Å": {"Ge3": "Ge14 2.44, Ge17 2.44, Ge15 2.45, As112 2.45", "Ge110": "H126 1.55, Ge2 2.58, Ge6 2.58, Ge4 2.60, Ge16 2.90", "As112": "H127 1.53, C113 2.01, Ge3 2.45", "H126": "Ge110 1.55"}, "loewdin_charges_e": {"Ge3": 0.05, "Ge110": 0.17, "As112": 0.17, "H126": -0.03, "mean of all atoms": 0.03}, "gap_eV": {"r²SCAN+rVV10": 0.51, "HSE06-D3(BJ)": 0.78}, "dipole_e_Å": 0.04}]}, "structures": {"about": "Positions in Å of the reacting groups and the atoms that hold them, with the vacuum along +z. The slab is periodic in its plane, so two bonded atoms may be printed a cell apart. The minima and saddles are r²SCAN+rVV10's.", "the path's start": "Ge2 9.39 0.17 18.24; Ge3 5.80 1.99 17.95; Ge4 12.47 2.00 18.25; Ge6 9.39 3.83 18.27; Ge14 7.03 -0.05 17.39; Ge15 3.41 2.00 17.47; Ge16 10.38 2.01 16.93; Ge17 7.02 4.05 17.46; Ge110 10.39 1.99 19.99; As112 6.20 1.63 20.38; C113 5.45 2.66 21.91; C114 3.94 2.64 21.78; H115 3.49 3.20 22.61; H116 3.60 3.10 20.85; H117 3.54 1.62 21.82; C118 5.92 1.98 23.19; H119 5.53 2.54 24.05; H120 5.54 0.96 23.27; H121 7.01 1.96 23.27; C122 6.01 4.07 21.80; H123 5.61 4.68 22.61; H124 7.10 4.08 21.88; H125 5.73 4.55 20.86; H126 7.69 1.65 20.64; H127 5.87 0.20 20.72", "the saddle": "Ge2 9.33 0.17 18.14; Ge3 5.84 1.99 18.12; Ge4 12.46 2.00 18.25; Ge6 9.33 3.83 18.17; Ge14 6.97 -0.02 17.37; Ge15 3.44 2.00 17.53; Ge16 10.39 2.01 16.90; Ge17 6.97 4.02 17.40; Ge110 10.19 1.98 19.85; As112 6.86 1.81 20.42; C113 5.98 2.83 21.88; C114 4.47 2.72 21.71; H115 3.97 3.27 22.52; H116 4.14 3.16 20.76; H117 4.12 1.68 21.75; C118 6.42 2.22 23.21; H119 5.99 2.80 24.03; H120 6.09 1.19 23.31; H121 7.51 2.25 23.32; C122 6.45 4.27 21.76; H123 5.99 4.88 22.54; H124 7.53 4.35 21.87; H125 6.17 4.71 20.79; H126 8.53 1.91 20.81; H127 6.55 0.39 20.84", "the path's end": "Ge2 9.38 0.20 18.09; Ge3 5.79 1.98 18.29; Ge4 12.46 2.00 18.13; Ge6 9.38 3.80 18.12; Ge14 6.96 0.03 17.42; Ge15 3.47 2.00 17.50; Ge16 10.40 2.01 16.77; Ge17 6.95 3.97 17.50; Ge110 10.37 1.98 19.67; As112 6.43 1.49 20.60; C113 5.24 2.54 21.85; C114 3.77 2.46 21.46; H115 3.17 3.03 22.19; H116 3.59 2.90 20.48; H117 3.41 1.43 21.45; C118 5.47 1.92 23.22; H119 4.90 2.49 23.97; H120 5.12 0.88 23.26; H121 6.52 1.94 23.51; C122 5.75 3.98 21.82; H123 5.17 4.59 22.53; H124 6.80 4.04 22.11; H125 5.64 4.43 20.83; H126 10.33 1.98 21.22; H127 5.57 0.23 20.61"}, "run_times": ["relaxations with the learned potential PET-MAD and D3(BJ) (111 atoms): 57 s on 8 vCPUs (AMD EPYC).", "search for the step's paths with the learned potential PET-MAD and D3(BJ) (127 atoms): 3,222 s on 16 vCPUs (AMD EPYC).", "r²SCAN+rVV10 relaxation in our DFT code, with the learned potential PET-MAD choosing the steps, 7 runs (111 to 127 atoms): 125 to 2,179 s each on 16 vCPUs (AMD EPYC, Intel Xeon).", "r²SCAN+rVV10 single point in our DFT code, with a search for lower electronic states, 10 runs (111 to 127 atoms): 639 to 3,561 s each on 16 vCPUs (AMD EPYC, AMD EPYC 9755, Intel Xeon).", "r²SCAN+rVV10 relaxation of a molecule in our DFT code, with the learned potential PET-MAD choosing the steps (16 atoms): 36 s on 8 vCPUs (AMD EPYC).", "r²SCAN+rVV10 single point of a molecule in our DFT code, with a search for lower electronic states (16 atoms): 24 s on 8 vCPUs (AMD EPYC).", "r²SCAN+rVV10 search for saddles and their ends in our DFT code, with the learned potential PET-MAD choosing the steps (127 atoms): 2,886 s on 16 vCPUs (AMD EPYC).", "r²SCAN+rVV10 relaxation in our DFT code, with the learned potential PET-MAD choosing the steps (127 atoms): 650 s on 32 vCPUs (AMD EPYC).", "r²SCAN+rVV10 single point in our DFT code, with a search for lower electronic states (127 atoms): 1,123 s on 32 vCPUs (AMD EPYC).", "search for the lowest product with the learned potential PET-MAD and D3(BJ) (127 atoms): 360 s on 16 vCPUs (Intel Xeon).", "rev-vdW-DF2 single point in our DFT code, with a search for lower electronic states, 2 runs (111 to 127 atoms): 461 to 736 s each on 16 vCPUs (AMD EPYC, Intel Xeon).", "RPBE single point in our DFT code, with a search for lower electronic states, 2 runs (111 to 127 atoms): 346 to 1,176 s each on 16 vCPUs (AMD EPYC, Intel Xeon).", "HSE06-D3(BJ) single point in our DFT code, with a search for lower electronic states (127 atoms): 47 s on one H100.", "rev-vdW-DF2 single point of a molecule in our DFT code, with a search for lower electronic states (16 atoms): 18 s on 8 vCPUs (AMD EPYC).", "RPBE single point of a molecule in our DFT code, with a search for lower electronic states (16 atoms): 15 s on 8 vCPUs (AMD EPYC).", "HSE06-D3(BJ) single point of a molecule in our DFT code, with a search for lower electronic states (16 atoms): 27 s on 8 vCPUs (AMD EPYC).", "HSE06-D3(BJ) single point in our DFT code, with a search for lower electronic states (111 atoms): 895 s on 32 vCPUs (Intel Xeon).", "rev-vdW-DF2 single points on 3 structures in our DFT code, with a search for lower electronic states (127 atoms): 2,404 s on 16 vCPUs (Intel Xeon 6975P-C).", "RPBE single points on 3 structures in our DFT code, with a search for lower electronic states (127 atoms): 3,124 s on 16 vCPUs (Intel Xeon).", "HSE06-D3(BJ) single points on 3 structures in our DFT code, with a search for lower electronic states (127 atoms): 140 s on one H100.", "r²SCAN+rVV10 force constants by finite differences in our DFT code, 4 runs (111 to 127 atoms): 2,452 to 4,712 s each on 16 vCPUs (AMD EPYC, AMD EPYC 9755, Intel Xeon).", "r²SCAN+rVV10 force constants by finite differences in our DFT code (16 atoms): 74 s on 8 vCPUs (AMD EPYC)."]}